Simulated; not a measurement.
{"formula": "LiNpZrSe4", "space_group": "Imma", "property": "plasma frequency and Fermi velocity", "method": {"name": "r²SCAN+rVV10", "program": "The DFT code and BoltzTraP2 26.3.1", "known_error": "In our tests on 28 metals, its plasma frequencies missed the measured ones by 13% in the median and were mostly too high, most of all in the magnets Fe and FeSn, at 1.7 and 2.6 times the measured."}, "notes": ["BoltzTraP2 interpolated the bands from 655 irreducible k-points. The sums over the Fermi surface are at 300 K, without spin–orbit coupling. The plasma frequency is Drude's, unscreened. All electrons are taken to have one mean free path λ, which isn't calculated. Correlations that make electrons heavier are left out.", "In reality an actinide's 5f bands are much changed by spin–orbit coupling and by correlation, which are left out, so these figures are only a rough guide wherever those bands reach the Fermi level.", "These are the figures of the magnetic order that is given, and can change much with that order.", "The remaining notes are on the crystal's structure and ground state.", "A partly filled 5f shell has several states in r²SCAN, and a calculation can end in one that is up to 0.1 eV per atom above the lowest, with another gap and another ranking of the magnetic orders.", "The ground state's moments on neptunium are the spins alone, without the orbital moments that spin–orbit coupling brings. The real moments on neptunium, and their order, may be quite different, or they may vanish.", "r²SCAN puts the filled 5f levels of neptunium too high and the empty ones too low, which can close a gap, and then makes its magnetic order unreliable.", "r²SCAN+rVV10 can give a metal moments that are too large, or that the real one lacks, and can choose the wrong order."], "caution": "Some of these results are doubtful; see the notes after them.", "structure": {"cell": {"a": 7.83, "b": 8.355, "c": 11.469}, "sites": [["Li", "4e", 0, 0.25, 0.6284], ["Np", "4a", 0, 0, 0], ["Zr", "4c", 0.25, 0.25, 0.25], ["Se", "8h", 0, 0.0237, 0.2531], ["Se", "8i", 0.2536, 0.25, 0.016]], "relaxed_in": "r²SCAN+rVV10", "starting_structure": "a calculated one from the Alexandria database"}, "values": {"plasma_frequency_eV": 0.36, "rms_fermi_velocity_1e5_m_per_s": 1.52, "resistivity_times_mean_free_path_1e-16_ohm_m2": 641, "lowest_plasma_frequency_eV": 0.2, "highest_plasma_frequency_eV": 0.43, "resistivity_times_mean_free_path_along_best_axis_1e-16_ohm_m2": 425, "resistivity_times_mean_free_path_along_worst_axis_1e-16_ohm_m2": null, "spin_polarisation_of_current_percent": 80}, "ground_state": {"method": "r²SCAN+rVV10", "program": "dft", "energy_above_hull_meV_per_atom": 39, "magnetic_order": "ferromagnetic", "kind_of_order_is_decided_in_this_method": false}, "notes_on_the_results": {"notes": ["The plasma frequency is 0.43 eV along a, 0.42 along b and 0.20 along c, with a root mean square of 0.36.", "The resistivity times λ is 425 × 10⁻¹⁶ Ω m² along b, 573 along a and 1700 along c, with a harmonic mean of 641. A product of over 999 isn't given as a value, since it is only rough, and the k-mesh's noise can make it far too low.", "The mean plasma frequency is 0.35 eV for the majority spin and 0.12 eV for the minority spin, which add in squares. In these sums the two spins have 0.05 and 0.01 states per eV and atom, with root-mean-square velocities of 1.51 and 1.65 × 10⁵ m/s. With one relaxation time, the current's spin polarisation is 80%, in favour of the majority spin.", "A plasma frequency under 0.2 eV may be mostly the k-mesh's noise.", "In this method it has few carriers, whose number rests on a slight overlap of the bands, so these figures are only rough.", "The remaining notes are on the crystal's structure and ground state.", "The magnetic order is undecided, since the lowest states are too close to rank with confidence.", "The ground state's bands, in r²SCAN+rVV10, touch or overlap only slightly, and that functional can close a real gap.", "Spin–orbit coupling takes the ground state's density of states at the Fermi level from 0.08 to 0.13 per eV per atom."]}, "run_times": {"this_property": ["r²SCAN+rVV10 single point with band energies, 8 runs (14 atoms, 288 k-points, spin-polarised): from 89 s (bands at 320 k-points) to 6.4 min (bands at 328 k-points) on 16 vCPUs, summing to 30 min.", "BoltzTraP2, band interpolation and Boltzmann transport, 4 runs (14 atoms, 11 bands): from 3 s (38 irreducible k-points) to 4 s (655 irreducible k-points) on 4 vCPUs (AMD EPYC), summing to 13 s.", "Together these used 8.1 vCPU-hours."]}}